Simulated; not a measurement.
{"formula": "C11H18O3S2", "space_group": "C2", "property": "band gap", "method": {"name": "HSE06, without phonons or spin–orbit coupling, but for the values that name the coupling", "program": "dft", "known_error": "In our tests on crystals of molecules or rare-gas atoms, HSE06's gap was 2 to 4.6 eV narrower than our G₀W₀'s and 3.8 narrower than one measured band gap, though 0.3 above one edge of absorption."}, "notes": ["Coordinates of k are in the reciprocal axes of the conventional cell."], "values": {"band_gap_eV": 4.2, "gap_type": "direct", "valence_top_at": "zone-boundary point k = (1, 0, −0.5)", "conduction_bottom_at": "zone-boundary point k = (1, 0, −0.5)", "least_direct_gap_eV": 4.2, "band_gap_with_spin_orbit_eV": 4.2}, "structure": {"cell": {"a": 13.811, "b": 7.837, "c": 11.33, "beta": 102.34}, "sites": [["C", "4c", 0.0166, 0, 0.3243], ["C", "4c", 0.0348, 0.4856, 0.6509], ["C", "4c", 0.0827, 0.5934, 0.2454], ["C", "4c", 0.1075, 0.0552, 0.4172], ["C", "4c", 0.1165, 0.3505, 0.0606], ["C", "4c", 0.1342, 0.7607, 0.2245], ["C", "4c", 0.1767, 0.9078, 0.4625], ["C", "4c", 0.1788, 0.7334, 0.1129], ["C", "4c", 0.1958, 0.42, 0.1635], ["C", "4c", 0.2313, 0.774, 0.7975], ["C", "4c", 0.2467, 0.5782, 0.128], ["H", "4c", 0.0031, 0.3606, 0.6226], ["H", "4c", 0.0233, 0.8993, 0.6394], ["H", "4c", 0.0339, 0.1073, 0.7022], ["H", "4c", 0.0243, 0.5679, 0.1638], ["H", "4c", 0.0756, 0.5319, 0.585], ["H", "4c", 0.085, 0.4751, 0.7393], ["H", "4c", 0.0623, 0.2663, 0.0911], ["H", "4c", 0.083, 0.1092, 0.4953], ["H", "4c", 0.1172, 0.7162, 0.0346], ["H", "4c", 0.1379, 0.8062, 0.4995], ["H", "4c", 0.1469, 0.1565, 0.3807], ["H", "4c", 0.1807, 0.8107, 0.7137], ["H", "4c", 0.1866, 0.1024, 0.8026], ["H", "4c", 0.1881, 0.7504, 0.8659], ["H", "4c", 0.2192, 0.8477, 0.0969], ["H", "4c", 0.2388, 0.951, 0.533], ["H", "4c", 0.2295, 0.0528, 0.9563], ["H", "4c", 0.2307, 0.1568, 0.2185], ["O", "4c", 0.0417, 0.6071, 0.3457], ["O", "4c", 0.1133, 0.3774, 0.9546], ["O", "4c", 0.1505, 0.4534, 0.2642], ["S", "4c", 0.0426, 0.9299, 0.1816], ["S", "4c", 0.2362, 0.8175, 0.3487]], "relaxed_in": "r²SCAN+rVV10", "starting_structure": "a measured one from the Crystallography Open Database"}, "ground_state": {"method": "r²SCAN+rVV10", "program": "dft", "energy_above_hull_meV_per_atom": 164, "band_gap_eV": 3.09, "magnetic_order": "none"}, "notes_on_the_results": {"notes": ["The conduction bands are as low at the zone-boundary point k = (1, 0, 0), to within 0.01 eV.", "Spin–orbit coupling doesn't change the gap in r²SCAN on this structure, and so is taken not to change HSE06's."]}, "run_times": {"this_property": ["HSE06 single point with band energies (68 atoms, 15 k-points, bands at 5 k-points): 53 s on 16 vCPUs (AMD EPYC).", "r²SCAN single point, 2 runs (68 atoms): 8 s (18 k-points) and 24 s (72 k-points) on 16 vCPUs.", "r²SCAN single point with band energies, 2 runs (68 atoms, 18 k-points): 18 s (bands at 23 k-points) and 49 s (bands at 55 k-points) on 16 vCPUs.", "r²SCAN+SOC single point with band energies (68 atoms, 18 k-points, with a search for the band edges over many further k-points): 2.5 min on 16 vCPUs (Intel Xeon).", "Together these used 81 vCPU-minutes.", "Of these, the runs added for a study of the band edges with spin–orbit coupling (methods run: r²SCAN, r²SCAN+SOC) used 67 vCPU-minutes.", "A calculation may also rest on runs that weren't added for it."]}}